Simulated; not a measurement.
{"formula": "PdSnSe3", "space_group": "C2/m", "property": "Seebeck coefficient against doping and temperature", "of": {"carriers": "electrons"}, "method": {"name": "Boltzmann equation at a constant relaxation time, on r²SCAN's bands with spin–orbit coupling and without rVV10", "program": "The DFT code and BoltzTraP2 26.3.1", "known_error": "In our tests on 18 doped crystals with gaps under 1 eV in r²SCAN, it missed 76 measured coefficients by 24 μV/K in the median, and nine in ten by under 100. Our checks add no k-points between the lines that a note describes, so a value can occasionally be off by several times what they show, above all where many bands cross near an edge, as in a supercell."}, "notes": ["Each mass is that of one parabolic band with as many electrons and the same conductivity or Seebeck coefficient. Those are of the electrons alone, and count the undoped crystal's own among them.", "The values without an axis are for grains of all orientations side by side. In so low a symmetry the axes are the conductivity's principal ones, which are found anew at each doping and temperature.", "While one sign of carrier conducts, the coefficient depends on how the relaxation time changes with energy, and not on its length. The second set of values has scattering in proportion to the density of states, which in doped crystals missed measurements by more, nearly always falling short, and sometimes had the wrong sign.", "Doping only moves the Fermi level in the static crystal's bands, which is crude at 10²¹ per cm³. Phonon drag and polarons are left out, and whether the crystal can be so doped or so heated isn't calculated."], "caution": "Some of these results are doubtful; see the notes after them.", "structure": {"cell": {"a": 15.346, "b": 3.754, "c": 9.606, "beta": 107.01}, "sites": [["Pd", "4i", 0.1212, 0, 0.4732], ["Sn", "4i", 0.4132, 0, 0.1876], ["Se", "4i", 0.1328, 0, 0.9952], ["Se", "4i", 0.3135, 0, 0.3605], ["Se", "4i", 0.4131, 0, 0.701]], "relaxed_in": "r²SCAN+rVV10", "starting_structure": "a calculated one from the Alexandria database"}, "values": {"net_doping_per_cm3": [1e+18, 1e+19, 1e+20, 1e+21], "seebeck_coefficient_microvolt_per_K": {"300 K": [-437, -244, -90, -40], "600 K": [-537, -342, -165, -76], "900 K": [-469, -414, -232, -109]}, "seebeck_coefficient_with_scattering_by_density_of_states_microvolt_per_K": {"300 K": [-384, -193, -47, 44], "600 K": [-471, -275, -97, 31], "900 K": [-441, -331, -144, 5]}, "seebeck_coefficient_by_axis_microvolt_per_K": {"best conducting": {"300 K": [-437, -245, -91, -42], "600 K": [-539, -344, -167, -82], "900 K": [-525, -419, -237, -117]}, "second": {"300 K": [-436, -244, -90, -36], "600 K": [-535, -340, -162, -68], "900 K": [-474, -408, -224, -96]}, "third": {"300 K": [-437, -244, -89, -46], "600 K": [-536, -341, -165, -85], "900 K": [-262, -413, -237, -124]}}, "conductivity_over_relaxation_time_1e18_per_ohm_m_s": {"300 K": [0.078, 0.77, 6.8, 36], "600 K": [0.067, 0.66, 6.0, 33], "900 K": [0.075, 0.52, 4.8, 29]}, "conductivity_over_relaxation_time_by_axis_1e18_per_ohm_m_s": {"best conducting": {"300 K": [0.11, 1.0, 9.3, 52], "600 K": [0.091, 0.9, 8.2, 48], "900 K": [0.1, 0.72, 6.6, 42]}, "second": {"300 K": [0.1, 1.0, 8.9, 45], "600 K": [0.087, 0.86, 7.8, 41], "900 K": [0.096, 0.67, 6.1, 35]}, "third": {"300 K": [0.025, 0.25, 2.2, 12], "600 K": [0.022, 0.21, 1.9, 11], "900 K": [0.03, 0.17, 1.6, 9.9]}}, "undoped_seebeck_coefficient_microvolt_per_K": {"600 K": -368, "900 K": -260}, "undoped_seebeck_coefficient_with_scattering_by_density_of_states_microvolt_per_K": {"600 K": -513, "900 K": -336}, "undoped_seebeck_coefficient_by_axis_microvolt_per_K": {"best conducting": {"600 K": -380, "900 K": -283}, "second": {"600 K": -576, "900 K": -409}, "third": {"600 K": 123, "900 K": 116}}, "undoped_conductivity_over_relaxation_time_1e18_per_ohm_m_s": {"600 K": 0.0019, "900 K": 0.048}, "undoped_conductivity_over_relaxation_time_by_axis_1e18_per_ohm_m_s": {"best conducting": {"600 K": 0.0024, "900 K": 0.06}, "second": {"600 K": 0.0022, "900 K": 0.057}, "third": {"600 K": 0.001, "900 K": 0.026}}, "undoped_carriers_of_each_sign_per_cm3": {"600 K": 2e+16, "900 K": 6.5e+17}, "fermi_level_above_the_conduction_band_bottom_eV": {"300 K": [-0.07, 0.0, 0.11, 0.35], "600 K": [-0.19, -0.07, 0.08, 0.31], "900 K": [-0.34, -0.18, 0.02, 0.27]}, "conductivity_mass_in_electron_masses": {"300 K": [0.36, 0.37, 0.41, 0.78], "600 K": [0.42, 0.43, 0.47, 0.85], "900 K": [0.54, 0.55, 0.59, 0.97]}, "seebeck_mass_in_electron_masses": {"300 K": [0.64, 0.65, 0.69, 1.3], "600 K": [0.7, 0.71, 0.75, 1.3], "900 K": [0.84, 0.85, 0.9, 1.3]}, "highest_power_factor_over_relaxation_time_1e10_W_per_m_K2_s": {"300 K": 6.0, "600 K": 19, "900 K": 35}, "doping_at_that_power_factor_per_cm3": {"300 K": 4e+19, "600 K": 1e+21, "900 K": 1e+21}, "seebeck_coefficient_at_that_power_factor_microvolt_per_K": {"300 K": -135, "600 K": -76, "900 K": -109}, "with_a_coefficient_of_at_least_100_microvolt_per_K": {"highest_power_factor_over_relaxation_time_1e10_W_per_m_K2_s": {"600 K": null}, "doping_at_that_power_factor_per_cm3": {"600 K": null}, "seebeck_coefficient_at_that_power_factor_microvolt_per_K": {"600 K": null}}, "gap_of_these_bands_eV": 0.83}, "ground_state": {"method": "r²SCAN+rVV10", "program": "dft", "energy_above_hull_meV_per_atom": 46, "magnetic_order": "none"}, "notes_on_the_results": {"notes": ["The undoped crystal's own electrons and holes change the coefficient by 10 μV/K or more up to 10¹⁸ per cm³ at 900 K, and the second set's often at heavier doping and lower temperature too. Those values hang on the gap, and on giving electrons and holes the same relaxation time. r²SCAN usually makes a gap too narrow.", "The bands have a gap of 0.83 eV, against a gap of 0.84 eV without spin–orbit coupling.", "Within 0.3 eV of their bottom, the conduction bands have minima at a point near k = (0, 0.23, 0.5) (2 valleys). Here k is in the reciprocal axes of the conventional cell. Valleys with a barrier of under 15 meV between them count as one. Where two bands cross, the interpolation can make the crossing look like a valley.", "The sums count the calculated bands' states within 1.2 eV of the band edges, with BoltzTraP2's limit on the Fermi function's argument (fd._FD_XMAX) set to 60. For the second set, our script finds the mean squared velocity at each energy in bins of 0.005 meV, on up to eight randomly shifted k-meshes.", "BoltzTraP2 interpolated the bands from 921 k-points that symmetry leaves distinct, and misses further points near the edges by about 1 meV. The crystal's lattice planes lie up to 9.2 Å apart, so each k-point near a band edge was put on a line of 12 across the zone, at right angles to those planes. As a check, the sums were repeated with lines of half as many, and with a Fourier series that is smoother from one line to the next, each time with other random shifts. That changes the given tables of Seebeck coefficients and conductivities by 1% or less, with a coefficient's size taken as at least 86 μV/K and at most 500. Any that it changes by over 5%, or doesn't give, is null, as is an axis's coefficient wherever its conductivity is. So is any mass or power factor that rests on one, or itself changes by over 10%, or whose best doping isn't settled.", "The undoped values hang on the gap, and the coefficient above all on the assumption that electrons and holes have the same relaxation time. At 600 K they hold only for a perfect crystal, since a real one's defects can outnumber so few carriers. At 300 K so few carriers cross the gap that they aren't given.", "The highest power factor is sought among the dopings of 10¹⁷ to 10²¹ per cm³ that give the coefficient the carriers' own sign, and leave the Fermi level within 0.5 eV of the gap. At 600 and 900 K it is still rising at one of those limits. At 600 K its coefficient is under 100 μV/K in size, so the carriers' own conduction of heat would leave a poor thermoelectric.", "The remaining notes are on the crystal's structure and ground state.", "At its size, the gap in r²SCAN+rVV10 is typically 20 to 40% too narrow, by our tests, and can be under half the real one."]}, "run_times": {"this_property": ["r²SCAN single point, 2 runs (10 atoms): 13 s (36 k-points) and 19 s (144 k-points) on 4 vCPUs (AMD EPYC).", "r²SCAN single point with band energies (10 atoms, 96 k-points, bands at 140 k-points): 14 s on 16 vCPUs (AMD EPYC).", "r²SCAN single point with band energies (10 atoms, 96 k-points, bands at 15 k-points): 21 s on 4 vCPUs (AMD EPYC).", "r²SCAN+SOC single point with band energies, 3 runs (10 atoms, 81 k-points): from 30 s (bands at 43 k-points) to 57 s (bands at 158 k-points) on 16 vCPUs (AMD EPYC), summing to 2.1 min.", "r²SCAN+SOC single point with band energies, 3 runs (10 atoms, 81 k-points): from 1.8 min (bands at 215 k-points) to 3.3 min (bands at 216 k-points) on 16 vCPUs (Intel Xeon), summing to 8.4 min.", "BoltzTraP2, band interpolation and Boltzmann transport, 3 runs (10 atoms, 10 bands): from 11 s (711 irreducible k-points) to 16 s (921 irreducible k-points) on 4 vCPUs (AMD EPYC), summing to 42 s.", "BoltzTraP2, band interpolation and search for valleys (10 atoms, 10 bands, 281 irreducible k-points): 3 s on 4 vCPUs (Intel Xeon).", "Together these used 3.0 vCPU-hours."]}}